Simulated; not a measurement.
{"formula": "Rb2KPbF8", "space_group": "P2/m", "property": "refractive index and optical absorption", "method": {"name": "r²SCAN by independent particles, moved to HSE06's gap, without excitons, local fields, phonons or spin–orbit coupling", "program": "dft", "known_error": "We have no test on magnets, and in our tests on 54 other crystals with direct gaps over 1.2 eV, it missed the refractive index measured below the gap by 3% on average."}, "notes": ["In a magnet one shift for all transitions is crude, and those within an ion's own shell, which colour many such crystals, are missing. If p, d or f levels of Pb form a band edge, spin–orbit coupling mixes them, which can brighten a weak or forbidden transition, though not one that parity forbids, and can shrink the spread between polarisations.", "The onsets share the error of HSE06's gap. We have no test on such magnets, and in our tests on 44 magnetic insulators of 3d metals HSE06 missed the measured gap by 0.7 eV on average.", "Coordinates of k are in the reciprocal axes of the conventional cell.", "The remaining notes are on the crystal's structure and ground state.", "Where the moments lie on non-metals, the gap in r²SCAN can be far narrower than a hybrid functional's.", "r²SCAN can choose the wrong magnetic order, or give one to a crystal that really has none."], "caution": "The crystal's structure or ground state is in some doubt; see the notes after the results.", "values": {"refractive_index_at_long_wavelengths": 1.45, "electronic_permittivity": 2.12, "refractive_index_at_589_nm": 1.47, "refractive_index_at_589_nm_by_polarisation": {"along a": 1.42, "along b": 1.44, "perpendicular to the ab plane": 1.55}, "birefringence_at_long_wavelengths": 0.111, "birefringence_at_589_nm": 0.13, "abbe_number": 38, "onset_of_direct_absorption_at_1_per_μm_eV": 4.16, "onset_above_band_gap_eV": 0.09, "onset_of_direct_absorption_at_10_per_μm_eV": 5.32, "direct_absorption_at_589_nm_per_μm": 0, "efficiency_of_an_ideal_solar_cell_0.5_μm_thick_by_direct_absorption_percent": 0.0}, "structure": {"cell": {"a": 4.975, "b": 8.099, "c": 5.867, "beta": 95.9}, "sites": [["Rb", "2i", 0, 0.2569, 0], ["K", "1g", 0.5, 0, 0.5], ["Pb", "1h", 0.5, 0.5, 0.5], ["F", "2m", 0.0109, 0, 0.6686], ["F", "2n", 0.125, 0.5, 0.311], ["F", "4o", 0.4213, 0.3066, 0.7207]], "relaxed_in": "r²SCAN", "starting_structure": "a calculated one from the Alexandria database"}, "ground_state": {"method": "r²SCAN", "program": "dft", "energy_above_hull_meV_per_atom": 50, "magnetic_order": "ferromagnetic", "kind_of_order_is_decided_in_this_method": false}, "notes_on_the_results": {"notes": ["Every transition is moved up by 1.85 eV, which makes the least direct gap 4.10 eV, as in HSE06. The band gap in HSE06 is 4.07 eV, and without phonons nothing is absorbed between the two.", "The transition across r²SCAN's least direct gap, at the zone-boundary point k = (0, 0.5, 0.5), is forbidden or nearly so: its Kane energy 2|p|²/m is under 0.01 eV. The first transition at that point whose mean Kane energy is 1 eV or more lies 1.31 eV higher.", "Some polarisation reaches 1 per μm at 4.10 eV, and each has done so by 6.21 eV. But they don't all reach it at once until 6.58 eV.", "Up to 11 eV, the mean ε₂, smoothed by 0.1 eV, has peaks of 2.4 at 5.4 eV, 0.99 at 7.1 eV and 2.9 at 8.8 eV.", "The remaining notes are on the crystal's structure and ground state.", "The magnetic order is undecided, since the lowest states are too close to rank with confidence."]}, "run_times": {"this_property": ["HSE06 single point with band energies (12 atoms, 45 k-points, bands at 8 k-points, spin-polarised): 23 s on 16 vCPUs (Intel Xeon).", "r²SCAN single point with independent-particle optics (12 atoms, 192 k-points, 95 bands, k·p interpolation between the k-points, spin-polarised): 29 s on 16 vCPUs (Intel Xeon).", "r²SCAN single point with independent-particle optics (12 atoms, 192 k-points, 1 k-point for the optics, 20 empty bands, spin-polarised): 21 s on 16 vCPUs (Intel Xeon).", "Together these used 19 vCPU-minutes."]}}